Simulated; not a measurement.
{"formula": "Y2ZrZn3", "space_group": "P-3m1", "property": "orbital make-up of the electronic states", "method": {"name": "r²SCAN, with Löwdin's projections of the states", "program": "our DFT code", "known_error": "In our tests on 61 crystals, our DFT code and VASP agreed within 0.05 eV on a centre and 1 point on a share nine times in ten, but another choice of orbitals often changes a share by 10 to 60% of itself, and typically moves a centre by 0.1 eV, or by 0.3 for an early metal's d and 0.7 for a metal's p."}, "notes": ["Our DFT code projects the states on free atoms' orbitals, made orthogonal by Löwdin's method, and our own script averages over energy, so counts and shares are approximate.", "A shell's centre is the mean energy of the middle 80% of its filled states, over all its element's atoms, and its marks are the means around their 10% and 90% points. Its count includes its share of the bonds, so a formally empty shell has one too.", "In our tests against measurement (in arXiv:1505.05245 and arXiv:2007.11150), r²SCAN put the d states of Zn and Cd 1.6 to 3.2 eV too high.", "Energies are from the Fermi level, and states are counted down to −17 eV. A shell may have gaps between its marks, so its centre is a mean and needn't be a level. Weight in a distant band can pull a mark far out, and the centre too.", "Densities of states are of both spins, and are converged to about 5%, except beside narrow peaks and in dips. Those at the Fermi level are averaged over about 0.1 eV, so beside a steep edge they take in its tail.", "The rest of the states lies in shells that aren't named, such as most elements' outer s, or in no orbital, as between the atoms. Most metals' empty p shells aren't projected on, so their neighbours' counts and shares take in part of that weight.", "The d shell of Y is wide enough to take in part of the neighbours' states, so its weight in the filled states and at the Fermi level can be too high.", "The remaining notes are on the crystal's structure and ground state.", "r²SCAN can give a metal moments that are too large, or that the real one lacks, and can choose the wrong order."], "caution": "The crystal's structure or ground state is in some doubt; see the notes after the results.", "structure": {"cell": {"a": 4.923, "c": 6.046}, "sites": [["Y", "2d", "1/3", "2/3", 0.3221], ["Zr", "1a", 0, 0, 0], ["Zn", "1b", 0, 0, 0.5], ["Zn", "2d", "1/3", "2/3", 0.8338]], "relaxed_in": "r²SCAN", "starting_structure": "a calculated one from the Alexandria database"}, "values": {"filled_shells": {"Y 4d": {"electrons_per_atom": 2.6, "centre_eV": -1.78, "lower_mark_eV": -4.8, "upper_mark_eV": -0.3}, "Zr 4d": {"electrons_per_atom": 3.4, "centre_eV": -1.43, "lower_mark_eV": -4.3, "upper_mark_eV": -0.3}, "Zn 3d": {"electrons_per_atom": 9.9, "centre_eV": -7.2, "lower_mark_eV": -7.3, "upper_mark_eV": -7.1}}, "states_at_the_fermi_level_per_eV_per_atom": 0.53, "mean_states_per_eV_per_atom_in_ranges_from_the_fermi_level": {"−1.5 to 0 eV": 0.74, "−0.3 to 0 eV": 0.69, "0 to 0.3 eV": 0.56, "0 to 1.5 eV": 0.62}, "shares_at_the_fermi_level_percent": {"Y 4d": 49, "Zr 4d": 23, "Zn 3d": 1, "the rest": 27}, "states_at_the_fermi_level_per_eV_per_atom_of_its_element": {"Y 4d": 0.78, "Zr 4d": 0.74, "Zn 3d": 0.011}}, "ground_state": {"method": "r²SCAN", "program": "our DFT code", "energy_above_hull_meV_per_atom": 49, "magnetic_order": "antiferromagnetic"}, "notes_on_the_results": {"notes": ["Within 1.5 eV of the Fermi level the density of states, per eV and atom and averaged over about 0.1 eV, is highest (0.99) at −0.35 eV. It stays above half of that from −1.93 to +0.47 eV, which reaches beyond those 1.5 eV. Within 1.5 eV of the Fermi level it is lowest (0.40) at +0.65 eV.", "The remaining notes are on the crystal's structure and ground state.", "In its magnetic order, a distortion strains the crystal by up to 0.3% and shifts atoms by up to 0.01 Å, which is averaged out in the structure that is given."]}, "run_times": {"this_property": ["Our DFT code, r²SCAN single point with density of states (12 atoms, 8×8×8 k-mesh, 16×16×16 k-mesh for the density of states, spin-polarised): 3.3 min on 16 vCPUs (AMD EPYC)."]}}